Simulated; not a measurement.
{"formula": "TlBi(SO4)2", "space_group": "R-3", "property": "electric field gradients and quadrupole couplings", "method": {"name": "r²SCAN", "program": "dft", "known_error": "In our tests on 74 crystals, 83 quadrupole couplings of various elements lay typically 10% from the measured ones, and within 25% four times in five, though small ones can be far off."}, "notes": ["The gradients are for atoms at rest. Vzz is the tensor's principal value of largest size. A coupling is the size of eQVzz/h, for the isotope's tabulated quadrupole moment Q (Stone, IAEA, INDC(NDS)-0833, 2021, and for Bi arXiv:2503.19488). A site's number counts its element's sites in the structure's order. The gradients are calculated with harder PAW data than usual, which can change the gradients at elements other than Bi by about a tenth.", "Spin–orbit coupling is left out, which can move the gradients at and beside Tl and Bi. In our tests it moved some heavy elements' by next to nothing, and Bi's in Bi₂Se₃ by over half.", "The remaining notes are on the crystal's structure and ground state.", "With spin–orbit coupling a gap in r²SCAN is usually too narrow, so it needn't be nearer the real one than the gap without."], "values": {"sites": {"Tl": {"Vzz_1e21_V_per_m2": 4.96, "asymmetry": 0.0}, "Bi": {"Vzz_1e21_V_per_m2": -2.89, "asymmetry": 0.0, "Vzz_axis": "along c", "isotope": "209Bi", "quadrupole_coupling_size_MHz": 29.5, "highest_NQR_line_MHz": 4.92}, "S": {"Vzz_1e21_V_per_m2": -3.03, "asymmetry": 0.0, "isotope": "33S", "quadrupole_coupling_size_MHz": 5.09, "highest_NQR_line_MHz": 2.54}, "O1": {"Vzz_1e21_V_per_m2": 12.4, "asymmetry": 0.0, "isotope": "17O", "quadrupole_coupling_size_MHz": 7.65, "highest_NQR_line_MHz": 2.29}, "O2": {"Vzz_1e21_V_per_m2": 13.8, "asymmetry": 0.23, "isotope": "17O", "quadrupole_coupling_size_MHz": 8.53, "highest_NQR_line_MHz": 2.53}}}, "structure": {"cell": {"a": 5.114, "c": 24.603}, "sites": [["Tl", "3a", 0, 0, 0], ["Bi", "3b", 0, 0, 0.5], ["S", "6c", 0, 0, 0.2451], ["O", "6c", 0, 0, 0.304], ["O", "18f", -0.0066, 0.2705, 0.2237]], "relaxed_in": "r²SCAN", "starting_structure": "a calculated one from the Alexandria database"}, "ground_state": {"method": "r²SCAN", "program": "dft", "energy_above_hull_meV_per_atom": 20, "magnetic_order": "none"}, "notes_on_the_results": {"notes": ["By Löwdin's projections, Bi's p orbital along the axis of Vzz holds 0.45 electrons, and the two across it 0.44 each on average. These counts move charge from anions to cations, so they compare only between sites with like neighbours, and to about 0.03 electron. In our tests an imbalance of under 0.2 electron followed the gradient poorly.", "The remaining notes are on the crystal's structure and ground state.", "The crystal lies 20 meV per atom above another structure of this formula, in space group C2/c.", "Without spin–orbit coupling, a wide gap in r²SCAN of an oxide of Bi is typically within about 10% of the measured edge of absorption."]}, "run_times": {"this_property": ["r²SCAN single point with electric field gradients (12 atoms, 242 k-points, 800 eV cutoff): 45 s on 4 vCPUs (Intel Xeon).", "r²SCAN single point (12 atoms, 242 k-points): 29 s on 4 vCPUs (Intel Xeon).", "Together these used 4.9 vCPU-minutes."]}}